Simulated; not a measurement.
{"formula": "Y2Cu2O5", "space_group": "Pna2_1", "property": "vacancy", "of": {"defect": "Cu vacancy", "charge": 0}, "method": {"name": "r²SCAN supercell, relaxed in a fixed cell", "program": "dft", "known_error": "In 25 pure metals the vacancy's energy was 0.3 eV from the measured one on average and up to 1.1 eV off, and five vacancies other than O's in compounds with a gap were 0.2 to 1.1 eV too low; no alloy or metallic compound was checked, and of magnetic compounds only two oxides, whose O vacancies were 0.3 and 0.9 eV too high."}, "notes": ["Only the neutral defect was calculated, though in a crystal with a gap a charged one may cost less.", "An element's sites are numbered in the order in which the structure lists them.", "The remaining notes are on the crystal's structure and ground state.", "r²SCAN can choose the wrong magnetic order, or give one to a crystal that really has none."], "caution": "The crystal's structure or ground state is in some doubt; see the notes after the results.", "values": {"formation_energy_with_its_atom_put_in_its_element_eV": null, "element_as": null, "change_of_net_moment_muB": null}, "structure": {"cell": {"a": 10.804, "b": 3.506, "c": 12.451}, "sites": [["Y", "4a", 0.0429, 0.2203, 0], ["Y", "4a", 0.2074, 0.2194, 0.3281], ["Cu", "4a", 0.0116, 0.34, 0.7161], ["Cu", "4a", 0.2378, 0.1556, 0.6125], ["O", "4a", 0.075, 0.7264, 0.3545], ["O", "4a", 0.0725, 0.2775, 0.5666], ["O", "4a", 0.1248, 0.3467, 0.1641], ["O", "4a", 0.1754, 0.7234, 0.9743], ["O", "4a", 0.1768, 0.2164, 0.7625]], "relaxed_in": "r²SCAN", "starting_structure": "a measured one from the Crystallography Open Database"}, "ground_state": {"method": "r²SCAN", "program": "dft", "energy_above_hull_meV_per_atom": 31, "magnetic_order": "antiferromagnetic"}, "notes_on_the_results": {"notes": ["Its energy isn't settled. It changes the moments of atoms over 5.0 Å away by up to 0.6 μB, so the supercell has left the crystal's magnetic state. In a supercell of 108 atoms that repeats every 10.5 Å, the calculation gave 2.14 eV for the vacancy on Cu2, against fcc Cu (space group Fm-3m). The cell's net moment changed by 1.00 μB. A lone vacancy's energy in this crystal may be very different, so nothing here counts as a value. A learned potential (PET-OMat) gave DFT its first guess. Eight further starting structures for DFT had a new bond between two of the vacancy's anions. Those gave no clearly lower form.", "The remaining notes are on the crystal's structure and ground state.", "Without a U, the gap in r²SCAN of a compound with moments on an open d shell can be several times too narrow."]}, "run_times": {"this_property": ["The learned potential PET-OMat, relaxations of a supercell with a vacancy (107 atoms, 2 defect positions): 58 s on 16 vCPUs (AMD EPYC).", "r²SCAN relaxation in a fixed cell, 15 runs (4 k-points, spin-polarised): from 1.8 min (108 atoms, 5 steps) to 4.5 min (107 atoms, 14 steps) on 16 vCPUs (AMD EPYC), summing to 39 min.", "r²SCAN single point, 6 runs (spin-polarised): from 55 s (36 atoms, 81 k-points) to 9.7 min (107 atoms, 3×3×3 k-mesh) on 16 vCPUs (AMD EPYC), summing to 24 min.", "r²SCAN single point (36 atoms, 12 k-points, spin-polarised): 60 s on 4 vCPUs (AMD EPYC).", "Together these used 17 vCPU-hours.", "Its runs, timed or not, include those on the perfect crystal, but not any shared ones behind its element's energy."]}}